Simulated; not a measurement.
{"formula": "Nb3Sn", "space_group": "Pm-3n", "property": "the elastic constants, and the bulk, shear and Young's moduli", "method": {"name": "small strains, starting from the crystal as relaxed in vdW-DF2", "program": "VASP 6.6.1", "run_in": "vdW-DF2", "as_run": ["VASP strained the relaxed crystal, in vdW-DF2."], "in_general": "The cell is strained slightly along each independent direction, its atoms are relaxed, and the elastic constants are read from the stresses, in the ground state's own method and magnetic order. The moduli are Hill's means for a dense polycrystal at 0 K. They say how a perfect crystal gives at first, and nothing of when it yields or breaks. Our DFT code, VASP or ABINIT gives the forces and stresses, and our own scripts fit the constants to them. Outside our DFT code they also relax the atoms, and they correct VASP's stress for its cutoff."}, "notes": ["VASP strained the relaxed crystal, in vdW-DF2."], "caution": "Some of these results are doubtful; see the notes after them.", "values": {"bulk_modulus_in_GPa": null, "shear_modulus_in_GPa": null, "Young's_modulus_in_GPa": null}, "structure": {"cell": {"a": 5.43}, "sites": [["Nb", "6c", 0.25, 0, 0.5], ["Sn", "2a", 0, 0, 0]], "relaxed_in": "vdW-DF2", "starting_structure": "a measured one from the Crystallography Open Database"}, "notes_on_the_results": {"notes": ["Stiffness: no reliable result. Two cells with opposite strains lie on average 2.50 meV per atom lower than they would if their stress were linear in the strain, so the stresses give no reliable elastic constants. That happens where a strain of that size tips the atoms towards another arrangement.", "A linear fit to the stresses all the same gives, in GPa, C₁₁ = 194, C₁₂ = 114, C₄₄ = 10.8 (atoms relaxed under strains of about 2%). Hill's mean of those gives a bulk modulus of 141 GPa and a shear modulus of 18.8 GPa. These numbers may be far off, and don't count as results."]}, "run_times": {"this_calculation": ["The learned potential PET-OMat, finite-difference Hessian to precondition DFT's relaxation, 3 runs (8 atoms): 1 to 8 s each on 4 vCPUs (Intel Xeon), summing to 17 s.", "VASP, vdW-DF2 relaxation in a fixed cell for the elastic constants, 3 runs (8 atoms, 13×13×13 k-mesh): from 3.2 min (1 step) to 47 min (5 steps) on 16 vCPUs (AMD EPYC), summing to 79 min.", "VASP, vdW-DF2 single point for the elastic constants (8 atoms, 13×13×13 k-mesh): 2.8 min on 16 vCPUs (AMD EPYC).", "Together these used 22 vCPU-hours."]}}